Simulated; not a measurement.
{"formula": "MgNiPtGa", "space_group": "I-4m2", "property": "orbital make-up of the electronic states", "method": {"name": "r²SCAN, with Löwdin's projections of the states", "program": "our DFT code", "known_error": "In our tests on 61 crystals, our DFT code and VASP agreed within 0.05 eV on a centre and 1 point on a share nine times in ten, but another choice of orbitals often changes a share by 10 to 60% of itself, and typically moves a centre by 0.1 eV, or by 0.3 for an early metal's d and 0.7 for a metal's p."}, "notes": ["Our DFT code projects the states on free atoms' orbitals, made orthogonal by Löwdin's method, and our own script averages over energy, so counts and shares are approximate.", "A shell's centre is the mean energy of the middle 80% of its filled states, over all its element's atoms, and its marks are the means around their 10% and 90% points. Its count includes its share of the bonds, so a formally empty shell has one too.", "Energies are from the Fermi level, and states are counted down to −12 eV, or −17 for Ga 4s and Ga 4p. A shell may have gaps between its marks, so its centre is a mean and needn't be a level. Weight in a distant band can pull a mark far out, and the centre too.", "Densities of states are of both spins, and are converged to about 5%, except beside narrow peaks and in dips. Those at the Fermi level are averaged over about 0.1 eV, so beside a steep edge they take in its tail.", "The rest of the states lies in shells that aren't named, such as most elements' outer s, or in no orbital, as between the atoms. Most metals' empty p shells aren't projected on, so their neighbours' counts and shares take in part of that weight.", "These states are calculated without spin–orbit coupling, which would split Pt 5d."], "structure": {"cell": {"a": 3.967, "c": 7.033}, "sites": [["Mg", "2a", 0, 0, 0], ["Ni", "2c", 0, 0.5, 0.25], ["Pt", "2d", 0, 0.5, 0.75], ["Ga", "2b", 0, 0, 0.5]], "relaxed_in": "r²SCAN", "starting_structure": "a calculated one from the Alexandria database"}, "values": {"filled_shells": {"Ni 3d": {"electrons_per_atom": 9.0, "centre_eV": -1.86, "lower_mark_eV": -3.5, "upper_mark_eV": -1.2}, "Pt 5d": {"electrons_per_atom": 9.2, "centre_eV": -4.1, "lower_mark_eV": -5.7, "upper_mark_eV": -2.0}, "Ga 4s": {"electrons_per_atom": 1.3, "centre_eV": -7.56, "lower_mark_eV": -9.8, "upper_mark_eV": -2.2}, "Ga 4p": {"electrons_per_atom": 2.8, "centre_eV": -4.17, "lower_mark_eV": -7.0, "upper_mark_eV": -1.0}}, "states_at_the_fermi_level_per_eV_per_atom": 0.29, "mean_states_per_eV_per_atom_in_ranges_from_the_fermi_level": {"−1.5 to 0 eV": 0.49, "−0.3 to 0 eV": 0.26, "0 to 0.3 eV": 0.43, "0 to 1.5 eV": 0.35}, "shares_at_the_fermi_level_percent": {"Ni 3d": 35, "Ga 4p": 29, "Pt 5d": 15, "Ga 4s": 4, "the rest": 16}, "states_at_the_fermi_level_per_eV_per_atom_of_its_element": {"Ni 3d": 0.41, "Pt 5d": 0.17, "Ga 4s": 0.048, "Ga 4p": 0.34}}, "ground_state": {"method": "r²SCAN", "program": "our DFT code", "energy_above_hull_meV_per_atom": 91, "magnetic_order": "none"}, "notes_on_the_results": {"notes": ["Within 1.5 eV of the Fermi level the density of states, per eV and atom and averaged over about 0.1 eV, is highest (2.09) at the lower end of that range. Within 1.5 eV of the Fermi level it is lowest (0.20) at the upper end of that range."]}, "run_times": {"this_property": ["Our DFT code, r²SCAN single point with density of states (4 atoms, 10×10×10 k-mesh, 19×19×19 k-mesh for the density of states): 35 s on 4 vCPUs (AMD EPYC)."]}}